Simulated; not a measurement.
{"formula": "NiCuZn", "space_group": "I4mm", "property": "plasma frequency and Fermi velocity", "method": {"name": "r²SCAN", "program": "The DFT code and BoltzTraP2 26.3.1", "known_error": "In our tests on 28 metals, its plasma frequencies missed the measured ones by 13% in the median and were mostly too high, most of all in the magnets Fe and FeSn, at 1.7 and 2.6 times the measured."}, "notes": ["BoltzTraP2 interpolated the bands from 525 irreducible k-points. The sums over the Fermi surface are at 300 K, without spin–orbit coupling. The plasma frequency is Drude's, unscreened. All electrons are taken to have one mean free path λ, which isn't calculated. Correlations that make electrons heavier are left out."], "structure": {"cell": {"a": 2.638, "c": 10.003}, "sites": [["Ni", "2a", 0, 0, 0], ["Cu", "2a", 0, 0, 0.3378], ["Zn", "2a", 0, 0, 0.6624]], "relaxed_in": "r²SCAN", "starting_structure": "a calculated one from the Alexandria database"}, "values": {"plasma_frequency_eV": 6.45, "rms_fermi_velocity_1e5_m_per_s": 7.34, "resistivity_times_mean_free_path_1e-16_ohm_m2": 9.0, "lowest_plasma_frequency_eV": 6.12, "highest_plasma_frequency_eV": 7.07, "resistivity_times_mean_free_path_along_best_axis_1e-16_ohm_m2": 8.32, "resistivity_times_mean_free_path_along_worst_axis_1e-16_ohm_m2": 9.39}, "ground_state": {"method": "r²SCAN", "program": "dft", "energy_above_hull_meV_per_atom": 64, "magnetic_order": "none"}, "notes_on_the_results": {"notes": ["The plasma frequency is 6.12 eV in the ab plane and 7.07 along c, with a root mean square of 6.45. On their own k-mesh, these sums have 0.34 states per eV and atom at the Fermi level.", "The resistivity times λ is 9.39 × 10⁻¹⁶ Ω m² in the ab plane and 8.32 along c, with a harmonic mean of 9.00."]}, "run_times": {"this_property": ["r²SCAN single point with band energies, 3 runs (3 atoms, 1,600 k-points): from 14 s (bands at 180 k-points) to 25 s (bands at 525 k-points) on 4 vCPUs (Intel Xeon), summing to 57 s.", "BoltzTraP2, band interpolation and Boltzmann transport, 2 runs (3 atoms, 4 bands): 11 s (180 irreducible k-points) and 13 s (525 irreducible k-points) on 4 vCPUs (AMD EPYC).", "Together these used 5.4 vCPU-minutes."]}}